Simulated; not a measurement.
{"formula": "K3LiIrO4", "space_group": "C2/c", "property": "Bader charges", "method": {"name": "r²SCAN, with Bader's analysis of the density", "program": "our DFT code", "known_error": "In our tests on over 100 crystals, our DFT code's and VASP's mean charges of an element differed by 0.01 e in the median, and by about 0.3 e at most, in perchlorates, where our DFT code's match a calculation with all the electrons."}, "notes": ["A Bader charge is not an oxidation state: in a salt it's usually smaller, and in an alloy it also counts how the atoms share the space.", "Our own script averages the atoms' charges, and gives any maximum of the density on a bond between two like atoms of a non-metal or metalloid to those atoms.", "The values leave out spin–orbit coupling.", "The remaining notes are on the crystal's structure and ground state.", "With spin–orbit coupling a gap in r²SCAN is usually too narrow, so it needn't be nearer the real one than the gap without.", "The magnetic orders were compared without spin–orbit coupling, which is strong on Ir, and can change which is lowest.", "r²SCAN can choose the wrong magnetic order, or give one to a crystal that really has none."], "caution": "The crystal's structure or ground state is in some doubt; see the notes after the results.", "structure": {"cell": {"a": 10.671, "b": 9.657, "c": 5.876, "beta": 104.23}, "sites": [["K", "4e", 0, 0.0953, 0.25], ["K", "8f", 0.1545, 0.4111, 0.4751], ["Li", "4e", 0, 0.7691, 0.25], ["Ir", "4c", 0.25, 0.25, 0], ["O", "8f", 0.0886, 0.3237, 0.0296], ["O", "8f", 0.1575, 0.1381, 0.7436]], "relaxed_in": "r²SCAN", "starting_structure": "a calculated one from the Materials Project"}, "values": {"mean_charges_e": {"K": 0.83, "Li": 0.88, "Ir": 1.35, "O": -1.18}, "mean_basin_volumes_Å3": {"K": 19.3, "Li": 2.8, "Ir": 20.0, "O": 16.5}}, "ground_state": {"method": "r²SCAN", "program": "our DFT code", "energy_above_hull_meV_per_atom": 0, "magnetic_order": "antiferromagnetic"}, "notes_on_the_results": {"notes": ["The remaining notes are on the crystal's structure and ground state.", "The ground state's band edges weren't searched for again with spin–orbit coupling, so its gap with that may be too wide.", "Without a U, the gap in r²SCAN of a compound with moments on an open d shell can be several times too narrow."]}, "run_times": {"this_property": ["Our DFT code, r²SCAN single point with Bader charges (36 atoms, 72 k-points, spin-polarised): 40 s on 16 vCPUs (AMD EPYC)."]}}